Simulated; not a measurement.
{"formula": "Sc5PtAg4", "space_group": "P4/mmm", "property": "plasma frequency and Fermi velocity", "method": {"name": "r²SCAN", "program": "The DFT code and BoltzTraP2 26.3.1", "known_error": "In our tests on 28 metals, its plasma frequencies missed the measured ones by 13% in the median and were mostly too high, most of all in the magnets Fe and FeSn, at 1.7 and 2.6 times the measured."}, "notes": ["BoltzTraP2 interpolated the bands from 720 irreducible k-points. The sums over the Fermi surface are at 300 K, without spin–orbit coupling. The plasma frequency is Drude's, unscreened. All electrons are taken to have one mean free path λ, which isn't calculated. Correlations that make electrons heavier are left out."], "structure": {"cell": {"a": 3.381, "c": 17.013}, "sites": [["Sc", "1a", 0, 0, 0], ["Sc", "2g", 0, 0, 0.2034], ["Sc", "2g", 0, 0, 0.4083], ["Pt", "1d", 0.5, 0.5, 0.5], ["Ag", "2h", 0.5, 0.5, 0.101], ["Ag", "2h", 0.5, 0.5, 0.3046]], "relaxed_in": "r²SCAN", "starting_structure": "a calculated one from the Alexandria database"}, "values": {"plasma_frequency_eV": 4.86, "rms_fermi_velocity_1e5_m_per_s": 5.21, "resistivity_times_mean_free_path_1e-16_ohm_m2": 11.3, "lowest_plasma_frequency_eV": 4.19, "highest_plasma_frequency_eV": 5.16, "resistivity_times_mean_free_path_along_best_axis_1e-16_ohm_m2": 10.1, "resistivity_times_mean_free_path_along_worst_axis_1e-16_ohm_m2": 14.9}, "ground_state": {"method": "r²SCAN", "program": "dft", "energy_above_hull_meV_per_atom": 27, "magnetic_order": "none"}, "notes_on_the_results": {"notes": ["The plasma frequency is 5.16 eV in the ab plane and 4.19 along c, with a root mean square of 4.86. On their own k-mesh, these sums have 0.65 states per eV and atom at the Fermi level.", "The resistivity times λ is 10.1 × 10⁻¹⁶ Ω m² in the ab plane and 14.9 along c, with a harmonic mean of 11.3."]}, "run_times": {"this_property": ["r²SCAN single point with band energies (10 atoms, 256 k-points, bands at 56 k-points): 18 s on 4 vCPUs (AMD EPYC).", "r²SCAN single point with band energies, 6 runs (10 atoms, 256 k-points): from 9 s (bands at 128 k-points) to 22 s (bands at 720 k-points) on 16 vCPUs (AMD EPYC), summing to 98 s.", "BoltzTraP2, band interpolation and Boltzmann transport, 4 runs (10 atoms, 9 bands): from 6 s (128 irreducible k-points) to 12 s (275 irreducible k-points) on 4 vCPUs (AMD EPYC), summing to 36 s.", "Together these used 30 vCPU-minutes."]}}